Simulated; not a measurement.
{"formula": "Gd(NO3)3·6H2O", "space_group": "P-1", "property": "magnetocrystalline anisotropy and orbital moments", "method": {"name": "r²SCAN with spin–orbit coupling, in the projected form, by second variation, and then self-consistently", "program": "dft", "known_error": "On insulators of Gd and Eu in our tests, the results that passed our checks missed the measured anisotropy by up to 0.4 meV for each such atom. r²SCAN has no unique form for spins that can tilt. On 60 random magnets with small cells, in the DFT code but with older PAW data and coarser k-meshes, the spin–orbit part in its multicollinear form, which we trust less, differed from the projected form's by a median of 21%, and had the other sign for 6."}, "notes": ["These values belong to the calculated collinear order, which may well not be the real one, and another order would have others.", "A half-filled f shell has next to no orbital moment, so its own anisotropy is small. In our tests on gadolinium and on compounds of it and of europium, the results that passed our checks missed the measured anisotropy by up to 0.4 meV for each such atom in insulators, in r²SCAN, and by up to 1.8 in metals, in PBEsol.", "The anisotropy is for 0 K, and includes the dipolar energy. We haven't tested the orbital moments against measurements.", "The remaining notes are on the crystal's structure and ground state.", "In a crystal of molecules, the gap in r²SCAN+rVV10 was typically 35 to 45% narrower than by G₀W₀ in our tests.", "r²SCAN+rVV10 can choose the wrong magnetic order, or give one to a crystal that really has none."], "caution": "Some of these results are doubtful; see the notes after them.", "structure": {"cell": {"a": 6.544, "b": 8.873, "c": 11.466, "alpha": 70.6, "beta": 89.46, "gamma": 69.67}, "sites": [["N", "2i", 0.078, 0.16, 0.0054], ["N", "2i", 0.0802, 0.1782, 0.6794], ["N", "2i", 0.1842, 0.2642, 0.3157], ["H", "2i", 0.1851, 0.5363, 0.9949], ["H", "2i", 0.2218, 0.5219, 0.4916], ["H", "2i", 0.2256, 0.8359, 0.4383], ["H", "2i", 0.2745, 0.8294, 0.8896], ["H", "2i", 0.3089, 0.7245, 0.1601], ["H", "2i", 0.3742, 0.6823, 0.6352], ["H", "2i", 0.3901, 0.6726, 0.7765], ["H", "2i", 0.3783, 0.8845, 0.1139], ["H", "2i", 0.3871, 0.3633, 0.0254], ["H", "2i", 0.4275, 0.3505, 0.552], ["H", "2i", 0.3969, 0.903, 0.4712], ["H", "2i", 0.451, 0.8766, 0.8102], ["Gd", "2i", 0.1972, 0.4156, 0.7711], ["O", "2i", -0.0006, 0.0791, 0.0913], ["O", "2i", 0.0442, 0.0783, 0.6378], ["O", "2i", 0.047, 0.7003, 0.0778], ["O", "2i", 0.0611, 0.6732, 0.3374], ["O", "2i", 0.0812, 0.328, 0.392], ["O", "2i", 0.1116, 0.3448, 0.2012], ["O", "2i", 0.2607, 0.1385, 0.7421], ["O", "2i", 0.2779, 0.1091, 0.9965], ["O", "2i", 0.2747, 0.4561, 0.9578], ["O", "2i", 0.3076, 0.4411, 0.5703], ["O", "2i", 0.3481, 0.1319, 0.3491], ["O", "2i", 0.3799, 0.6087, 0.7222], ["O", "2i", 0.3702, 0.798, 0.4848], ["O", "2i", 0.42, 0.7798, 0.8658], ["O", "2i", 0.4268, 0.7641, 0.1677]], "relaxed_in": "r²SCAN+rVV10", "starting_structure": "a measured one from the Crystallography Open Database"}, "values": {"anisotropy_constant_MJ_per_m3": 0.04, "anisotropy_energy_meV_per_magnetic_atom": 0.074, "easy_axis": "[0.18 −0.04 1]", "hard_axis": "[0.28 1 −0.28]", "direction_is_clear_of_the_known_error": false, "spin_magnetisation_T": 0.28, "orbital_moments_μB": {"spins along [0.18 −0.04 1]": {"Gd": 0.014}, "spins along [1 −0.43 0.05]": {"Gd": 0.014}}}, "ground_state": {"method": "r²SCAN+rVV10", "program": "dft", "energy_above_hull_meV_per_atom": 0, "magnetic_order": "ferromagnetic", "kind_of_order_is_decided_in_this_method": false}, "notes_on_the_results": {"notes": ["Spin–orbit coupling is added to the collinear state by second variation, and then self-consistently. In r²SCAN the spin moments within atomic spheres are Gd 6.88 μB. Without spin–orbit coupling, and on a rough k-mesh, the gap is about 3.9 eV. With the coupling, the narrowest in the self-consistent runs is 3.88 eV.", "The easiest direction comes out as [0.18 −0.04 1]. Spins along [1 −0.43 0.05] cost 0.074 meV per magnetic atom more, and along [0.28 1 −0.28], the hardest, 0.089. The barrier between the first two is K = 0.040 MJ/m³. K is less than semilocal functionals can miss by for half-filled f shells, so which direction is easier isn't settled.", "In meV per magnetic atom, the energy along [1 −0.43 0.05] less that along [0.18 −0.04 1] is made of +0.069 from spin–orbit coupling in second variation, +0.000 from making it self-consistent and +0.005 from the dipolar fields between the atoms (without a sample's shape). Half the change in each element's spin–orbit energy is N +0.000, H +0.000, Gd +0.081, O −0.003. That splits what two elements cause together equally between them, and would add up to the first part if second order were exact.", "Orbital moments are means over a site's atoms, projected on orthogonalised (Löwdin) atomic orbitals, in second variation, and positive where parallel to the atom's spin.", "The anisotropy field 2|K|/M would be 0.363 T and the hardness 0.81, but no field, magnetic hardness or energy product is given as a value, since K's sign isn't settled.", "The dipolar part is summed over the spin density of the run without spin–orbit coupling. It leaves out each atom's field on itself, taking an atom to be all the points that lie nearest to it. With touching spheres as the atoms, it would be +0.004 meV per magnetic atom, in place of +0.005.", "In its projected form, r²SCAN sees the spin density only along the direction that is being tested, so a tilt of the spins away from that direction has no exchange field.", "The finest k-mesh has 144 points, with a smearing of 0.05 eV. The directions are compared by their free energies at that smearing. The PAW data and the cutoff, of 594 eV, are the defaults of the DFT code.", "The remaining notes are on the crystal's structure and ground state.", "Its volume ends 5% smaller than in the measured structure from which it began. The calculation leaves out thermal and zero-point expansion.", "The magnetic order is undecided, since the lowest states are too close to rank with confidence."]}, "run_times": {"this_property": ["r²SCAN single point (62 atoms, 18 k-points, spin-polarised): 15 s on 16 vCPUs (Intel Xeon).", "NumPy and SciPy, dipolar sum over the spin density: 38 s on 16 vCPUs (Intel Xeon).", "r²SCAN single point with force-theorem magnetic anisotropy, continued from the converged state, 2 runs (62 atoms, 18 k-points, spin-polarised): 59 s and 2.9 min (144-point k-mesh for the non-self-consistent bands) on 16 vCPUs (Intel Xeon).", "r²SCAN+SOC single point, 6 runs (62 atoms, 144 k-points, non-collinear): 6.8 to 7.5 min each on 16 vCPUs (Intel Xeon), summing to 43 min.", "Together these used 13 vCPU-hours."]}}